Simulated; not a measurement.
{"formula": "K2Sn2S5", "space_group": "C2/c", "property": "the gap and the moments in HISS, a hybrid with two range separations", "method": {"name": "a middle-range hybrid, starting from the crystal as relaxed in r²SCAN+rVV10", "program": "dft", "run_in": "HISS", "in_general": "HISS has exact exchange only at middle range (Lucero et al., 2012). Spin–orbit coupling and zero-point motion are left out. Allowing for those, in our tests it usually beat HSE06 in main-group semiconductors above 1.5 eV (tetrahedral ones mostly within 0.3), copper and silver halides, and wide-gap ionic crystals, though there it stays too narrow. Narrower gaps were too wide, and transition-metal oxides' by up to 3 eV. The DFT code gives the levels and the moments, and our own scripts find the band edges among them.", "caveats": ["The authors of HISS fitted its three parameters partly to the band gaps of a small set of solids, and this crystal may have been among them."]}, "notes": ["The DFT code calculated the crystal as relaxed in r²SCAN+rVV10, with no atom moved, in HISS, which has exact exchange only at middle range, on PBE: at most 36%, where two electrons are 0.8 Å apart, and none where they meet or are far apart."], "structure": {"cell": {"a": 11.04, "b": 7.705, "c": 11.628, "beta": 108.19}, "sites": [["K", "8f", 0.2219, 0.1653, 0.3177], ["Sn", "8f", 0.0934, 0.3419, 0.9416], ["S", "4e", 0, 0.8236, 0.25], ["S", "8f", 0.02, 0.3677, 0.1191], ["S", "8f", 0.1965, 0.0476, 0.0396]], "relaxed_in": "r²SCAN+rVV10", "starting_structure": "a calculated one from the Materials Project"}, "values": {"band_gap_by_HISS_in_eV": 2.81, "excess_of_the_least_direct_gap_over_the_band_gap_by_HISS_in_eV": 0.18}, "notes_on_the_results": {"notes": ["Band gap (HISS): 2.81 eV, indirect, from the zone-boundary point k = (1, 0, 0) to Γ. The least direct gap is 2.99 eV, at Γ. r²SCAN+rVV10's own gap is 1.88 eV, and its least direct gap is 2.14 eV. Here k is in the reciprocal axes of the conventional cell."]}, "run_times": {"this_calculation": ["HISS single point with band energies (18 atoms, 24 k-points, bands at 3 k-points): 3.3 min on 16 vCPUs (Intel Xeon)."]}}